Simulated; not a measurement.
{"formula": "Ti3VAl2N2", "space_group": "P3m1", "property": "magnetic ground state among collinear orders", "method": {"name": "r²SCAN", "program": "dft", "known_error": "On metals of V to Ni other than oxides and halides in our tests, it told rightly whether a magnet has a net moment or is an antiferromagnet in 82 of 96, made strong magnets' net moments 14% too large on average, and gave moments to 13 of 22 that have no magnetic order. Its competing phases and elements may have used any of our builds. Put on one zero, their energies agreed within 0.13 meV per atom in nine of ten, but about one magnetic run in fifty ended in another state."}, "notes": ["The moments are spins alone, and a site's is that within a sphere whose radius is about 0.4 of its atom's shortest bond.", "A label such as Ti1 counts that element's sites, in the structure's order.", "Plain r²SCAN's moments in the antiferromagnetic metals that we tested were about right where the measured ones are large, but 1 to 2 μB too high where those are about 2 μB or less. Plain r²SCAN also gives moments, small or large, to many metals that have no magnetic order."], "caution": "Some of these results are doubtful; see the notes after them.", "values": {"magnetic_order": "antiferromagnetic", "kind_of_order_is_decided_in_this_method": true, "net_moment_μB_per_formula_unit": 0.0, "site_moments_μB": {"Ti1": [0.07, -0.07], "V": [0.71, -0.71]}, "list_of_orders": [{"order": "the ground state's order (spins opposed in 2/3 of the V–V pairs at 2.94 Å and all at 13.51 Å)", "energy_meV_per_magnetic_atom": -10.5}, {"order": "spins opposed in 2/3 of the V–V pairs at 2.94 Å and half at 13.51 Å", "energy_meV_per_magnetic_atom": -10.3}, {"order": "spins opposed in 2/3 of the V–V pairs at 2.94 Å and none at 13.51 Å", "energy_meV_per_magnetic_atom": -9.7}, {"order": "parallel spins (0.3 μB on V)", "energy_meV_per_magnetic_atom": 0}]}, "structure": {"cell": {"a": 2.95, "c": 13.503}, "sites": [["Ti", "1a", 0, 0, 0], ["Ti", "1a", 0, 0, 0.3329], ["Ti", "1b", "1/3", "2/3", 0.5074], ["V", "1b", "1/3", "2/3", 0.8329], ["Al", "1a", 0, 0, 0.6743], ["Al", "1b", "1/3", "2/3", 0.1666], ["N", "1c", "2/3", "1/3", 0.4199], ["N", "1c", "2/3", "1/3", 0.9146]], "relaxed_in": "r²SCAN", "starting_structure": "a calculated one, made by putting other elements into a structure from the Materials Project or the Crystallography Open Database and relaxing it with the learned potential PET-OMat"}, "ground_state": {"method": "r²SCAN", "program": "dft", "energy_above_hull_meV_per_atom": 46}, "notes_on_the_results": {"notes": ["By their coarse meshes of k-points, the list's energies can be several meV off.", "Spins are opposed in 2/3 of the V–V pairs at 2.95 Å. The spins form alternating (011) layers, 2.5 Å apart.", "This is the lowest state found from six collinear starts. The list's distances and energies, per V, are from rougher runs with fewer k-points, on the structure relaxed from parallel spins. With the two compared states relaxed and with the full k-points, this state lies 12.6 meV per V below parallel spins. The list leaves out further states, from +0.9 up."]}}